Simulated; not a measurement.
{"molecule": "LaHCl2", "what": "The cross section and rate for the ionisation of dichlorohydridolanthanum by electrons, with its polarisability, in the gas", "formula": "HCl2La", "about": "Each species is calculated as one molecule in vacuum, in its lowest form found. Molecules are chosen to fill series, and some have never been made.", "series": ["The ions of MHCl2, in the gas", "The ions of LaCl2X, in the gas", "The ions of LaHX2, in the gas", "The ions of LaH₃₋ₙClₙ, in the gas"], "method": {"structure": "The lowest form found of the neutral, a singlet, from starts that the learned potential OrbMol-v2 proposed. It was relaxed in ωB97X-D3(BJ), in PySCF.", "cross_section": "The binary-encounter-Bethe (BEB) model of Kim and Rudd (Phys. Rev. A 50, 3954), a formula with no fitted constant, on the binding and kinetic energies of Hartree–Fock orbitals from PySCF 2.15.1. Those are in def2-TZVP. The level with the largest share (100%) of the orbital that ωB97X-D3(BJ)'s ion lacks is moved to ωB97M-V's vertical ionisation energy, as is any that lies above that, and the others keep Hartree–Fock's energies, which are often too deep. The rates depend strongly on those levels, so they're rougher than the peak. It's the total over all the ions that a collision gives, but leaves out excitation followed by autoionisation. Orbitals of like energies are listed together. Atoms beyond Ne have that basis uncontracted, and SBKJC core potentials, after Huo and Kim (Chem. Phys. Lett. 319, 576). Ionisation from those cores is left out.", "on_G₀W₀'s_levels": "The same sum, on ωB97X-D3(BJ)'s orbitals in that basis, with their binding energies from PySCF's G₀W₀ (density-fitted, by analytic continuation), and with no level moved. Each estimates a band of the photoelectron spectrum, without spin–orbit coupling, though beyond about 20 eV a real band often breaks up into satellites. Levels that DFT puts deeper than 40 eV only keep DFT's energies, and are marked so. A level's make-up is Löwdin's, in the free atoms' orbitals.", "dipole_and_polarisability": "ωB97M-V without its VV10 term, in PySCF, with all electrons in x2c-TZVPPall and diffuse functions. The polarisability is the electronic part alone, from the dipole in small static fields."}, "checks_against_measurements": ["On 1 measured peak cross section of a transition metal's compound, BEB on Hartree–Fock's levels is off by 0.30 Å² (2.0%), but that is too few to judge. BEB on G₀W₀'s levels is off by 9.7%.", "The rates, and the cross sections away from the peak, aren't checked.", "On 23 measured first photoelectron bands of transition metals' compounds (mostly closed shells), G₀W₀ is off by a mean of 0.25 eV (2.6%) and at most 0.7 eV, which passes the limit of 5% that was set beforehand. Their deeper levels aren't checked.", "On 16 measured polarisabilities (of hydrides, halides, three metallocenes and OsO4), ωB97M-V is off by a mean of 0.31 Å³ (3.6%), which passes the limit of 6% that was set beforehand, as do its trends. It had no case like this one, so this counts as unchecked."], "vertical_ionisation_energy_eV": {"ωB97M-V": 9.61, "PBE0-D3(BJ)": 9.34, "r²SCAN-D4": 9.17, "B2GP-PLYP-D3(BJ)": 9.38, "CCSD(T)": 9.48}, "Hartree–Fock_orbitals_[binding_eV,kinetic_eV,electrons]": [[10.1, 14.7, 2, "moved to the ionisation energy"], [12.0, 22.5, 4], [12.2, 21.4, 4], [12.6, 23.7, 2], [12.9, 23.0, 2], [26.8, 21.1, 2], [27.6, 19.3, 2], [29.2, 24.1, 2], [29.9, 19.6, 2], [30.6, 17.8, 2], [50.0, 17.0, 2]], "BEB_cross_section_Å²": {"10 eV": 0.0821, "12 eV": 0.53, "15 eV": 2.65, "20 eV": 5.77, "30 eV": 9.22, "50 eV": 11.9, "70 eV": 12.2, "100 eV": 11.5, "200 eV": 8.79, "500 eV": 4.99, "1000 eV": 2.98}, "its_peak": {"eV": 66, "Å²": 12.2}, "BEB_rate_coefficient_for_Maxwellian_electrons_m³_per_s": {"kT = 2 eV": {"value": 4e-16, "with_the_methods'_highest_and_lowest_ionisation_energies": [4e-16, 4.7e-16]}, "kT = 3 eV": {"value": 3.2e-15, "with_the_methods'_highest_and_lowest_ionisation_energies": [3.2e-15, 3.6e-15]}, "kT = 5 eV": {"value": 2e-14, "with_the_methods'_highest_and_lowest_ionisation_energies": [2e-14, 2.1e-14]}, "kT = 10 eV": {"value": 9.6e-14, "with_the_methods'_highest_and_lowest_ionisation_energies": [9.6e-14, 1e-13]}}, "on_G₀W₀'s_levels": {"G₀W₀_levels_[binding_eV,kinetic_eV,electrons,make-up]": [[9.6, 15.2, 2, "62% H 1s"], [11.4, 22.8, 4, "96% Cl 3p"], [11.6, 21.5, 4, "88% Cl 3p"], [11.8, 23.7, 2, "86% Cl 3p"], [12.2, 23.0, 2, "87% Cl 3p"], [23.1, 18.9, 2, "76% Cl 3s"], [23.5, 16.9, 2, "80% Cl 3s"], [27.1, 23.3, 4, "93% La 5p"], [27.4, 20.2, 2, "78% La 5p"], [45.2, 17.3, 2, "98% La 5s", "DFT's"]], "BEB_cross_section_Å²": {"10 eV": 0.0962, "12 eV": 0.794, "15 eV": 3.35, "20 eV": 6.67, "30 eV": 10.5, "50 eV": 13.3, "70 eV": 13.5, "100 eV": 12.7, "200 eV": 9.59, "500 eV": 5.4, "1000 eV": 3.22}, "its_peak": {"eV": 64, "Å²": 13.6}, "BEB_rate_coefficient_for_Maxwellian_electrons_m³_per_s": {"kT = 2 eV": 5.1e-16, "kT = 3 eV": 4e-15, "kT = 5 eV": 2.4e-14, "kT = 10 eV": 1.1e-13}, "agreement": "Its first level, at 9.55 eV, is 1% below ωB97M-V's vertical ionisation energy. Its peak is 11% above that on Hartree–Fock's levels, and its rate at kT = 3 eV is 23% above theirs."}, "in_ωB97M-V": {"dipole_moment_D": 3.88, "mean_polarisability_Å³": 11.6}, "atoms_in_ωB97X-D3(BJ)_Å": "La 0.000 0.000 0.000; H 1.313 -1.208 -1.147; Cl 0.585 2.526 -0.056; Cl -0.742 -1.094 2.232", "run_times": ["ωB97X-D3(BJ) relaxations of a neutral species, with its vibrations, and its single points in four functionals and with spin–orbit coupling, and its ions at that structure, its Hartree–Fock orbitals and its dipole in small fields, in PySCF (4 atoms): 361 s on 4 vCPUs (AMD EPYC).", "ωB97X-D3(BJ) single points of a neutral and its cation, with the neutral's Hartree–Fock orbitals and G0W0 levels, in PySCF (4 atoms): 30 s on 4 vCPUs (AMD EPYC)."]}